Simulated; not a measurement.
{"defect": "interstitial H", "place": "3.4 Å into the amorphous SiO₂ from interface 1, amorphous HfO₂ under amorphous SiO₂", "stack": "amorphous HfO₂ on amorphous SiO₂", "series": ["interstitial H in a stack of amorphous HfO₂ on amorphous SiO₂, by its depth at interface 1, amorphous HfO₂ under amorphous SiO₂"], "model": "The clean cell has 225 atoms and is 11.0 × 11.0 Å in the plane. It repeats 12 Å of amorphous HfO₂ and 12 Å of amorphous SiO₂, with no vacuum. The periodic stack has 12 Å of amorphous HfO₂ and 12 Å of amorphous SiO₂, with two abrupt interfaces and no hydrogen. Both glasses were melted and quenched together, with walls to keep their cations from mixing, on the learned potential NEP89, and then annealed on the learned potential PET-MAD, while a restraint kept the layers from polarising along the normal. This one was chosen from 12 that r²SCAN relaxed, by their energies, gaps, built-in fields and odd coordinations. r²SCAN aged it by keeping whichever of 441 local disturbances lowered it, and relaxed its atoms and its period at a fixed area. It is one model of many possible local structures.", "method": "Plane-wave PAW DFT in our DFT code, with waves that fade out about a cutoff of 510 eV and end at 561, the one k-point (¼, ¼, ¼) and 0.01 eV of Gaussian smearing. The meta-GGA r²SCAN and the screened hybrid HSE06 each relaxed all the atoms, at a fixed lattice. The learned potential PET-MAD, which knows no charge, relaxed 74 starts near this site and proposed 32 forms. Rough neutral single points, and then the relaxed states' orbitals, suggested which charges could be stable with the Fermi level between about -0.8 and 6.7 eV on HSE06's scale below. No charge past ±4 was tried, nor past ±2 in a cell that differs from the clean one only by an O atom or an added H. r²SCAN relaxed the likeliest forms, and some that were built by rule, with the charge +1, 0 or −1. In each charge that it held, it also relaxed any new form among the lowest two that another learned potential found from those forms and 32 or more distortions. That search had two rounds, whose starts and forms are counted together, repeats included. The second had more and other distortions, and handed up to twice as many forms to r²SCAN. HSE06 relaxed the lowest of them and further starts, with the charge +1, 0 or −1. Each charge's lowest state was then solved again, in every functional, with a free spin and a search for lower electronic states. A charge counts only if it stays at the defect. Its periodic images are removed by this study's own solution of Komsa and Pasquarello's model, with a Gaussian charge and a fitted dipole between layers of calculated permittivity, lined up at the far atoms. As a check, HSE06 relaxed each state again in a cell of twice the area, without that search. A layer's band edges are calculated apart, in the same functional on a k-mesh, and lined up by the potential at its inner atoms. They are the bulk material's, and lack a thin layer's confinement, though a monolayer's are those of the lone sheet. A crystal's have r²SCAN's shift from spin–orbit coupling, which nothing else has, and a glass's lie in the tails of its bands. No energy has vibrations or temperature.", "known_errors": "Against 10 measured levels of dangling bonds at Si and SiC under SiO₂, HSE06 was 0.58 eV off on average (28% of the gap). That failed our check, as it did no better between like cases than predicting no change. On Si its +1/0 levels were on average 0.31 eV too low (28%), and its 0/−1 levels 0.13 eV too high (12%). On SiC those of a C adatom over a second-layer C, which may not be the measured centre, were 2.01 eV too high (62%). Against 46 measured levels of main-group defects in bulk crystals, placed in the middle of such stacks' channels, HSE06 gave a value for 43, and was 0.13 eV off on average (7% of the gap). That missed our marks, but beat predicting no change between like cases. Against 24 measured levels of transition metals placed likewise, HSE06 was 0.18 eV off on average (13% of the gap). That passed our check. Against 9 measured levels in insulators, which are less surely assigned, HSE06 gave a value for 7, and was 0.54 eV off on average (8% of the insulator's calculated gap), mostly too low. That missed our marks, but beat predicting no change between like cases. Against 36 measured valence offsets at insulators, HSE06 was 0.73 eV off on average (36% of their size), mostly too low. That missed our marks, but beat predicting no change between like cases. HSE06's isotropic hyperfine couplings were a median of 22% from 9 measured ones. That missed our marks, but beat predicting no change between like cases. This stack's HSE06 barrier for holes from amorphous HfO₂ into amorphous SiO₂, as a mean over its interfaces, is 0.37 eV (36%) under the median of 2 laboratories' measurements. A 4×4 k-mesh moved r²SCAN's formation energies of seven defects by up to 0.03 eV (about 1%) in a stack on Si that is 12 Å wide, and a Si vacancy's by 0.18 eV (about 5%) in one of 11 Å. The search for forms had one round unless the method says two, and it can miss a lower one, above all in a glass. After one round, a harder search put some charge over 0.1 eV lower in r²SCAN in 18 of 70 random defects, by 0.55 eV on average (19% of those formation energies) and up to 1.3. After two, a third round did so in 8 of 50 others, by 0.47 eV on average (23% of those formation energies) and up to 1.0. A state with fewer than two unpaired electrons had our DFT code's light search for lower electronic states, and its standard one lowered none of 180 such states. In 139 defects, VASP's r²SCAN levels on the same structures differed by 0.02 eV on average (0.8% of the first layer's HSE06 gap).", "notes": ["The defect may have further levels in its own layer's wider gap, since a charge whose orbital lies in the bands of amorphous HfO₂ can't be kept on it here."], "conventions": "Edges, levels and orbitals count from each functional's own valence edge of amorphous HfO₂, where that layer comes nearest to the defect. A formation energy has the Fermi level there, and exchanges atoms with H₂ molecules. Atoms keep their numbers in the clean stack. The near atoms' places count from the defect's centre, with z across the layers. Each is at its periodic image nearest that, so a bond may cross the cell's edge. An IAO charge is an atom's charge in our DFT code's intrinsic atomic orbitals. A distortion includes any shift of whole layers against each other, which so small a cell can exaggerate.", "band_edges_eV": {"HSE06": {"amorphous HfO₂": {"valence": 0.0, "conduction": 5.55}, "amorphous SiO₂": {"valence": -0.79, "conduction": 6.68}}, "HISS": {"amorphous HfO₂": {"valence": 0.0, "conduction": 6.36}, "amorphous SiO₂": {"valence": -0.9, "conduction": 7.65}}, "TASK": {"amorphous HfO₂": {"valence": 0.0, "conduction": 5.32}, "amorphous SiO₂": {"valence": -0.81, "conduction": 7.69}}, "r²SCAN": {"amorphous HfO₂": {"valence": 0.0, "conduction": 4.44}, "amorphous SiO₂": {"valence": -0.71, "conduction": 5.66}}}, "lowest held charges as the Fermi level rises through the gap of amorphous HfO₂": {"HSE06": ["+1", "−1"], "HISS": ["+1", "−1"], "TASK": ["+1", "−1"], "r²SCAN": ["+1", "−1"]}, "charge_transition_levels": [{"charges": "+1/0", "eV": {"HSE06": 5.3, "HISS": 5.89, "TASK": 5.0, "r²SCAN": 4.27}, "against amorphous HfO₂": {"in the gap": ["HSE06", "HISS", "TASK", "r²SCAN"]}, "in_HSE06": {"both_charges_can_be_the_lowest": false, "mass_weighted_distortion_angstrom_root_u": 11.1, "note": "The two charges differ in their bonds, so the distortion and any relaxation energy include that rebonding, which may have a barrier.", "from the edges of amorphous HfO₂, eV": {"over_valence": 5.3, "under_conduction": 0.26}, "from the edges of amorphous SiO₂, eV": {"over_valence": 6.09, "under_conduction": 1.39}, "eV in a cell of twice the area": 5.29}}, {"charges": "+1/−1", "eV": {"HSE06": 3.68, "HISS": 4.27, "TASK": 3.21, "r²SCAN": 2.82}, "against amorphous HfO₂": {"in the gap": ["HSE06", "HISS", "TASK", "r²SCAN"]}, "in_HSE06": {"both_charges_can_be_the_lowest": true, "mass_weighted_distortion_angstrom_root_u": 14.9, "note": "The two charges differ in their bonds, so the distortion and any relaxation energy include that rebonding, which may have a barrier.", "from the edges of amorphous HfO₂, eV": {"over_valence": 3.68, "under_conduction": 1.88}, "from the edges of amorphous SiO₂, eV": {"over_valence": 4.47, "under_conduction": 3.01}, "eV in a cell of twice the area": 3.67}}, {"charges": "0/−1", "eV": {"HSE06": 2.06, "HISS": 2.64, "TASK": 1.42, "r²SCAN": 1.36}, "against amorphous HfO₂": {"in the gap": ["HSE06", "HISS", "TASK", "r²SCAN"]}, "in_HSE06": {"both_charges_can_be_the_lowest": false, "mass_weighted_distortion_angstrom_root_u": 6.5, "note": "The two charges differ in their bonds, so the distortion and any relaxation energy include that rebonding, which may have a barrier.", "from the edges of amorphous HfO₂, eV": {"over_valence": 2.06, "under_conduction": 3.5}, "from the edges of amorphous SiO₂, eV": {"over_valence": 2.85, "under_conduction": 4.62}, "at the fixed atoms of charge 0": {"vertical_level_eV": 4.95, "relaxation_energy_eV": 2.89}, "eV in a cell of twice the area": 2.06}}], "U = E(q+1) + E(q−1) − 2E(q), in eV, by q": {"0": {"HSE06": -3.24, "HISS": -3.25, "TASK": -3.58, "r²SCAN": -2.91}}, "charge_states": [{"charge": "+1", "formation_energy_eV": {"HSE06": -2.52, "HISS": -3.06, "r²SCAN": -1.62}, "in_HSE06": {"net_spin_moment_mu_B": 0, "atoms": [{"atom": "H226", "bonds_angstrom": {"O95": 0.964}, "iao_charge": 0.4}, {"atom": "O95", "bonds_angstrom": {"H226": 0.964, "Si125": 1.629}, "bond_angles_degrees": [109.1], "iao_charge": -0.85, "iao_charge_in_the_clean_stack": -0.91}, {"atom": "Si134", "bonds_angstrom": {"O196": 1.586, "O58": 1.594, "O83": 1.622, "O161": 1.673}, "bond_angles_degrees": [96.6, 101.0, 109.3, 112.7, 113.9, 120.1], "iao_charge": 1.79, "iao_charge_in_the_clean_stack": 1.82}], "new_bonds_angstrom": {"O95–H226": 0.96, "Si134–O161": 1.67}, "broken_bonds_angstrom": {"O95–Si134": 2.97}, "largest_move_of_a_host_atom_angstrom": {"within 5 Å": 1.16, "beyond": 0.41}, "included_correction_for_periodic_images_eV": 0.03, "near_atoms_angstrom": {"H226": [-0.38, -1.05, -0.79], "O51": [-1.85, 0.36, -0.11], "O168": [-0.18, 1.08, 1.66], "O95": [-0.01, -1.76, -1.32], "O58": [-0.02, 0.82, -2.13], "O196": [2.19, 0.86, -0.48], "O111": [0.01, -1.54, 1.85], "Si139": [-1.72, 1.06, 1.33], "Si134": [1.55, 0.68, -1.92], "Si121": [1.09, 1.5, 2.5], "Si129": [-2.92, 0.44, -1.31], "O185": [-1.81, -2.74, 0.17], "Si124": [-1.04, -2.75, 1.61], "Si125": [-1.01, -3.05, -1.23], "O83": [2.09, -0.63, -2.72], "O164": [-2.27, -0.23, -2.65], "O182": [1.97, 2.47, 1.57], "Si155": [2.7, 2.29, 0.16], "O161": [2.12, 1.82, -3.02]}}, "change of HSE06's formation energy in a cell of twice the area, eV": 0.0, "higher_forms_without_the_electronic_search": {"HSE06": [{"eV_higher": 0.15, "net_spin_moment_mu_B": 0, "new_bonds_angstrom": {"O111–H226": 1.06, "O168–H226": 1.32}}], "r²SCAN": [{"eV_higher": 0.1, "net_spin_moment_mu_B": 0, "new_bonds_angstrom": {"O111–H226": 1.08, "O168–H226": 1.31}}, {"eV_higher": 0.13, "net_spin_moment_mu_B": 0, "new_bonds_angstrom": {"O185–H226": 1.01}}, {"eV_higher": 0.27, "net_spin_moment_mu_B": 0, "new_bonds_angstrom": {"O51–H226": 1.06}}, {"eV_higher": 0.32, "net_spin_moment_mu_B": 0, "new_bonds_angstrom": {"O111–H226": 0.99}}, {"eV_higher": 0.4, "net_spin_moment_mu_B": 0, "new_bonds_angstrom": {"O51–H226": 1.03}}, {"eV_higher": 0.69, "net_spin_moment_mu_B": 0, "new_bonds_angstrom": {"O196–H226": 0.98}}]}}, {"charge": "0", "formation_energy_eV": {"HSE06": 2.78, "HISS": 2.83, "r²SCAN": 2.66}, "in_HSE06": {"net_spin_moment_mu_B": 1, "atoms": [{"atom": "H226", "bonds_angstrom": {"Si134": 1.796}, "iao_charge": 0.08}], "new_bonds_angstrom": {"Si134–H226": 1.8}, "largest_move_of_a_host_atom_angstrom": {"within 5 Å": 0.23, "beyond": 0.1}, "hirshfeld_spins": {"H226": 0.45, "Si134": 0.15, "O196": 0.1, "O95": 0.09}, "hyperfine_couplings_MHz": [{"atom": "H226", "isotope": "H-1", "isotropic": 1285.1, "principal_values": [1272.8, 1276.7, 1305.7]}, {"atom": "O196", "isotope": "O-17", "isotropic": -54.3, "principal_values": [-88.9, -37.2, -36.7]}, {"atom": "O95", "isotope": "O-17", "isotropic": -49.1, "principal_values": [-81.5, -33.3, -32.6]}, {"atom": "O51", "isotope": "O-17", "isotropic": -47.1, "principal_values": [-61.5, -39.9, -39.8]}], "localised_orbitals": [{"eV": 0.34, "spin": "up", "filling": 1.0, "share_on_the_near_atoms": 0.92, "largest_shares": {"H226": 0.4, "O95": 0.14, "O196": 0.13, "O51": 0.07}}, {"eV": 4.22, "spin": "down", "filling": 0.0, "share_on_the_near_atoms": 0.95, "largest_shares": {"H226": 0.54, "O196": 0.1, "O95": 0.09}}], "included_correction_for_periodic_images_eV": 0.0, "near_atoms_angstrom": {"H226": [0.0, 0.0, 0.0], "Si134": [1.0, -0.23, -1.47], "O51": [-1.92, 0.62, -0.06], "O95": [0.24, -1.66, -1.36], "O196": [2.07, 0.48, -0.45], "O168": [-0.4, 0.91, 2.01], "O111": [0.19, -1.57, 1.79], "O58": [0.08, 0.84, -2.26], "Si139": [-1.87, 1.13, 1.47], "O185": [-1.66, -2.55, 0.07], "Si121": [1.0, 1.47, 2.51], "O182": [1.68, 2.33, 1.35], "Si124": [-0.95, -2.68, 1.53], "Si155": [2.56, 1.97, 0.06], "Si129": [-2.96, 0.49, -1.28], "Si125": [-0.85, -2.88, -1.32], "O164": [-2.23, -0.19, -2.57]}}, "change of HSE06's formation energy in a cell of twice the area, eV": -0.01, "higher_forms_without_the_electronic_search": {"HSE06": [{"eV_higher": 0.13, "net_spin_moment_mu_B": 1, "new_bonds_angstrom": {"O111–H226": 0.96}, "broken_bonds_angstrom": {"O111–Si124": 3.11}}], "r²SCAN": [{"eV_higher": 0.17, "net_spin_moment_mu_B": 1, "new_bonds_angstrom": {"O111–H226": 0.96}, "broken_bonds_angstrom": {"O111–Si124": 3.12}}]}}, {"charge": "−1", "formation_energy_eV": {"HSE06": 4.83, "HISS": 5.47, "r²SCAN": 4.02}, "in_HSE06": {"net_spin_moment_mu_B": 0, "atoms": [{"atom": "H226", "bonds_angstrom": {"Si134": 1.458}, "iao_charge": -0.21}], "new_bonds_angstrom": {"Hf23–O58": 2.42, "Si134–H226": 1.46}, "largest_move_of_a_host_atom_angstrom": {"within 5 Å": 0.57, "beyond": 0.2}, "localised_orbitals": [{"eV": 1.01, "spin": "both", "filling": 1.0, "share_on_the_near_atoms": 0.94, "largest_shares": {"H226": 0.4, "O196": 0.18, "O95": 0.17}}], "included_correction_for_periodic_images_eV": 0.07, "near_atoms_angstrom": {"H226": [0.1, 0.16, -0.27], "Si134": [0.96, -0.18, -1.39], "O51": [-2.05, 0.83, 0.01], "O168": [-0.4, 0.76, 2.09], "O95": [0.28, -1.7, -1.63], "O111": [0.46, -1.67, 1.72], "O196": [2.32, 0.52, -0.67], "Si139": [-1.85, 1.17, 1.56], "O58": [0.3, 0.85, -2.58], "O185": [-1.54, -2.43, 0.03], "Si121": [1.01, 1.41, 2.42], "O182": [1.62, 2.24, 1.21], "Si124": [-0.83, -2.61, 1.47], "O164": [-2.13, -0.15, -2.45], "Si125": [-0.81, -2.84, -1.39], "Si155": [2.62, 1.96, -0.04], "Si129": [-2.99, 0.53, -1.24]}}, "change of HSE06's formation energy in a cell of twice the area, eV": 0.0, "higher_forms_without_the_electronic_search": {"r²SCAN": [{"eV_higher": 0.98, "net_spin_moment_mu_B": 0, "new_bonds_angstrom": {"Si121–H226": 1.5}}, {"eV_higher": 1.46, "net_spin_moment_mu_B": 0, "new_bonds_angstrom": {"Si147–H226": 1.51}}, {"eV_higher": 1.51, "net_spin_moment_mu_B": 0, "new_bonds_angstrom": {"Si125–H226": 1.53}}, {"eV_higher": 1.7, "net_spin_moment_mu_B": 0, "new_bonds_angstrom": {"Si123–H226": 1.54}}, {"eV_higher": 2.77, "net_spin_moment_mu_B": 0, "new_bonds_angstrom": {"O111–H226": 0.99}, "broken_bonds_angstrom": {"O111–Si124": 3.46}}]}}], "agreement_of_the_functionals": {"formation_energies_of_one_sign": "3 of 3"}, "run_times": ["r²SCAN relaxation in our DFT code (225 atoms): 109 s on 16 vCPUs (AMD EPYC).", "search of the defect's forms with the learned potential PET-MAD, 2 runs (226 atoms): 362 to 376 s each on 16 vCPUs (AMD EPYC, Intel Xeon).", "r²SCAN single point with a search for lower states in our DFT code (225 atoms): 203 s on 16 vCPUs (AMD EPYC).", "r²SCAN rough single points on the proposed forms in our DFT code, 8 runs (226 atoms): 127 to 583 s each on 16 vCPUs (AMD EPYC 9755, Intel Xeon, Intel Xeon 6975P-C).", "r²SCAN relaxation in our DFT code, 22 runs (225 to 226 atoms): 13 to 36 s each on one H100.", "relaxations with a learned potential, and not DFT, 6 runs (226 atoms): 10 to 19 s each on one shared H100.", "r²SCAN single point with a search for lower states in our DFT code, 3 runs (226 atoms): 15 s each on one H100.", "HSE06 relaxation in our DFT code (225 atoms): 633 s on 16 vCPUs (AMD EPYC).", "HSE06 single point with a search for lower states in our DFT code (225 atoms): 48 s on one H200.", "HSE06 relaxation in our DFT code, 9 runs (226 to 451 atoms): 23 to 154 s each on one H100.", "HSE06 single point with a search for lower states in our DFT code, 6 runs (226 atoms): 45 to 271 s each on one H100.", "HISS single point with a search for lower states in our DFT code, 3 runs (226 atoms): 58 to 65 s each on one H100.", "HISS single point with a search for lower states in our DFT code (225 atoms): 75 s on one H200.", "TASK single point with a search for lower states in our DFT code, 3 runs (226 atoms): 15 s each on one H100.", "TASK single point with a search for lower states in our DFT code (225 atoms): 191 s on 16 vCPUs (AMD EPYC)."]}